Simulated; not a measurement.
{"formula": "ZnCrF6", "space_group": "R-3", "property": "phonon spectrum", "method": {"name": "harmonic phonons by finite displacements in r²SCAN+U", "program": "The DFT code for the forces and phonopy 4.13 for the interpolation, with our own scripts for the force constants and sums", "known_error": "In our tests of r²SCAN on magnetic insulators, mostly with a U, the highest optical frequency at Γ, without any longitudinal shift, was typically 1% from the measured one and at worst 35% (17 crystals), and the entropy, which lacks the spins' part, up to 22% too low (4)."}, "notes": ["The force constants are from frozen waves at 4 distinct wavevectors, on a superlattice that is at least 9 Å across.", "The LO–TO splitting is from Born charges and ε∞ found by perturbation theory with PBEsol+U, on the crystal as relaxed in PBEsol+U, with a U of 2.8 eV on Cr, so the longitudinal modes and the highest frequency are less sure than the rest.", "The optical frequencies at Γ are without the shift of the longitudinal modes.", "On a superlattice under 10 Å across the displacements may be off by 5% or more, since it has few of the long waves on which they rest.", "The sums over the modes are given whether or not the crystal survives to each temperature, and leave out anharmonicity, thermal expansion and the spins' part.", "An instability between the calculated wavevectors could be missed, as could a weak one to a uniform strain.", "The Debye temperature is that of a Debye spectrum with the same mean frequency, and can lie far from the usual one, which rests on the sound waves.", "The dispersion's lines are in the reciprocal axes of the conventional cell, and run from Γ up to the wave that doubles the primitive cell. A point with * is interpolated, which is least sure for the lowest branches, and can make a real mode imaginary. At ζ = 0 the longitudinal modes have their shift for that direction. On a superlattice under 10 Å across, a low mode with * can be off by half or more, as one was in our test of HfVGe.", "Wavevectors q are in the reciprocal axes of the conventional cell.", "The remaining notes are on the crystal's structure and ground state.", "In our tests on five chlorides and bromides, the gap in r²SCAN with a U was up to 1.5 eV too narrow. We have tested no fluoride, whose gap may be several eV too narrow.", "r²SCAN+U can choose the wrong magnetic order, or give one to a crystal that really has none."], "values": {"has_imaginary_modes": false, "highest_frequency_cm-1": 717, "optical_frequencies_at_gamma_cm-1": [127, 127, 154, 154, 170, 209, 214, 214, 264, 299, 302, 302, 351, 368, 368, 373, 373, 573, 576, 576, 643], "highest_longitudinal_frequency_at_gamma_cm-1": 702, "frequencies_at_zone_boundary_cm-1": {"q = (0, 1/2, 1)": [66, 72, 100, 132, 140, 165, 174, 175, 178, 222, 232, 265, 278, 292, 294, 345, 361, 374, 376, 546, 584, 594, 618, 621], "q = (1/2, 0, 1/2)": [90, 100, 104, 112, 116, 161, 177, 187, 189, 219, 251, 266, 280, 306, 315, 337, 341, 373, 404, 443, 545, 558, 633, 704], "q = (0, 0, 3/2)": [98, 98, 106, 106, 132, 167, 181, 181, 205, 205, 247, 267, 309, 309, 312, 340, 340, 345, 411, 411, 550, 550, 631, 717]}, "dispersion_cm-1": {"(ζ, 0, 0)": {"ζ = 0": [0, 0, 0, 127, 127, 154, 170, 178, 209, 214, 238, 264, 299, 302, 302, 351, 368, 368, 373, 382, 573, 576, 643, 699], "ζ = 3/8*": [69, 81, 106, 117, 122, 163, 173, 178, 199, 212, 242, 271, 283, 302, 314, 327, 363, 367, 398, 431, 556, 576, 632, 694], "ζ = 3/4*": [59, 98, 106, 111, 139, 158, 171, 182, 198, 221, 238, 266, 287, 308, 320, 333, 341, 368, 405, 429, 554, 589, 629, 685], "ζ = 9/8*": [65, 84, 112, 119, 126, 165, 167, 176, 203, 220, 240, 271, 295, 304, 312, 336, 352, 357, 387, 430, 559, 569, 631, 701], "ζ = 3/2": [66, 72, 100, 132, 140, 165, 174, 175, 178, 222, 232, 265, 278, 292, 294, 345, 361, 374, 376, 546, 584, 594, 618, 621]}, "(ζ, ζ, 0)": {"ζ = 0": [0, 0, 0, 127, 127, 154, 170, 178, 209, 214, 238, 264, 299, 302, 302, 351, 368, 368, 373, 382, 573, 576, 643, 699], "ζ = 1/6*": [45, 80, 89, 111, 129, 161, 176, 180, 195, 212, 247, 268, 288, 300, 311, 338, 351, 375, 397, 409, 555, 586, 635, 695], "ζ = 1/4*": [66, 96, 101, 118, 133, 157, 164, 183, 203, 212, 242, 268, 280, 307, 319, 326, 344, 373, 411, 437, 548, 595, 630, 682], "ζ = 1/3*": [80, 89, 98, 133, 137, 146, 168, 179, 209, 217, 227, 265, 279, 306, 315, 330, 353, 365, 402, 473, 560, 604, 626, 659], "ζ = 1/2": [66, 72, 100, 132, 140, 165, 174, 175, 178, 222, 232, 265, 278, 292, 294, 345, 361, 374, 376, 546, 584, 594, 618, 621]}, "(0, 0, ζ)": {"ζ = 0": [0, 0, 0, 127, 127, 154, 154, 209, 212, 214, 214, 286, 299, 302, 302, 353, 368, 368, 373, 373, 576, 576, 643, 702], "ζ = 3/8*": [31, 31, 49, 126, 126, 156, 156, 194, 215, 215, 226, 285, 300, 302, 302, 352, 360, 360, 382, 382, 573, 573, 641, 704], "ζ = 3/4*": [60, 60, 92, 123, 123, 162, 162, 179, 214, 214, 237, 280, 303, 304, 304, 350, 352, 352, 394, 394, 564, 564, 636, 710], "ζ = 9/8*": [83, 83, 115, 115, 121, 170, 173, 173, 210, 210, 244, 272, 306, 306, 309, 344, 344, 347, 406, 406, 554, 554, 633, 715], "ζ = 3/2": [98, 98, 106, 106, 132, 167, 181, 181, 205, 205, 247, 267, 309, 309, 312, 340, 340, 345, 411, 411, 550, 550, 631, 717]}}, "density_of_states": {"bin_width_cm-1": 40, "percent_of_modes": [0, 4, 9, 10, 11, 10, 7, 10, 8, 8, 3, 2, 1, 1, 6, 5, 2, 2]}, "mean_frequency_cm-1": 299, "mean_frequency_by_element_cm-1": {"Zn": 178, "Cr": 382, "F": 306}, "debye_temperature_of_the_mean_frequency_K": 575, "widest_gap_cm-1": 9, "branch_groups": [{"branches": 11, "range_cm-1": [0, 253], "kinetic_energy_percent": {"F": 68, "Zn": 23}}, {"branches": 13, "range_cm-1": [262, 717], "kinetic_energy_percent": {"F": 81, "Cr": 15}}], "zero_point_energy_meV_per_atom": 55.7, "vibrational_free_energy_meV_per_atom": {"50 K": 55, "100 K": 53, "200 K": 42, "298 K": 23, "600 K": -76, "1000 K": -263}, "vibrational_entropy_J_per_K_mol_atoms": {"50 K": 1.7, "100 K": 6.1, "200 K": 15.4, "298 K": 22.9, "600 K": 38.5, "1000 K": 50.8}, "isochoric_heat_capacity_J_per_K_mol_atoms": {"50 K": 3.6, "100 K": 9.7, "200 K": 17.1, "298 K": 20.5, "600 K": 23.6, "1000 K": 24.4}, "isochoric_specific_heat_at_298_K_J_per_g_K": 0.708, "mean_on_site_force_constant_N_per_m": {"Zn": 156, "Cr": 583, "F": 136}, "rms_displacement_along_one_axis_at_298_K_Å": {"Zn": 0.098, "Cr": 0.084, "F": 0.117}, "rms_displacement_along_one_axis_at_0_K_Å": {"Zn": 0.044, "Cr": 0.039, "F": 0.064}, "rms_displacement_by_axis_at_298_K_Å": {"Zn": {"c": 0.094, "perpendicular to c": 0.1}, "Cr": {"c": 0.079, "perpendicular to c": 0.086}, "F": {"c": 0.118, "perpendicular to c": 0.116}}}, "structure": {"cell": {"a": 4.98, "c": 13.337}, "sites": [["Zn", "3a", 0, 0, 0], ["Cr", "3b", 0, 0, 0.5], ["F", "18f", 0.0198, 0.3843, 0.2462]], "relaxed_in": "r²SCAN+U (U = 1 eV on Cr)", "starting_structure": "a calculated one from the Materials Project"}, "ground_state": {"method": "r²SCAN+U", "program": "dft", "energy_above_hull_meV_per_atom": 0, "magnetic_order": "ferromagnetic"}, "notes_on_the_results": {"notes": ["The zone's boundary is listed only where a wave doubles the cell. The softest mode there has 41% of its kinetic energy on Zn, 36% on F and 23% on Cr. Zn moves furthest.", "The forces are those of its calculated ferromagnetic order at 0 K."]}, "run_times": {"this_property": ["r²SCAN+U single point, 43 runs (spin-polarised): from 17 s (8 atoms, 288 k-points) to 43 s (16 atoms, 144 k-points) on 16 vCPUs (AMD EPYC), summing to 22 min.", "PBEsol+U single point, 6 runs (8 atoms, spin-polarised): from 5 s (4×4×4 k-mesh, light settings) to 13 s (8×8×8 k-mesh) on 4 vCPUs (AMD EPYC), summing to 47 s.", "PBEsol+U search for the lowest filling of the orbitals, 2 runs (8 atoms, 3×3×3 k-mesh, spin-polarised, light settings): 2 to 11 s each on 4 vCPUs (AMD EPYC).", "PBEsol+U relaxation (8 atoms, 6×6×6 k-mesh, spin-polarised, 7 steps): 17 s on 4 vCPUs (AMD EPYC).", "PBEsol+U single point with band energies (8 atoms, 432 k-points, bands at 246 k-points, spin-polarised): 9 s on 16 vCPUs (AMD EPYC).", "PBEsol+U single point with band energies (8 atoms, 432 k-points, bands at 25 k-points, spin-polarised): 13 s on 4 vCPUs (AMD EPYC).", "PBEsol+U DFPT permittivity and Born charges with their ground state (8 atoms, 6×6×6 k-mesh, further k-points of its own for the field's response, spin-polarised): 17 s on 16 vCPUs (AMD EPYC).", "phonopy, phonon spectrum and thermal properties from given force constants (8 atoms): 3 s on 4 vCPUs (AMD EPYC).", "phonopy, phonon density of states from given force constants (8 atoms): 3 s on 4 vCPUs (AMD EPYC).", "phonopy, phonon dispersion from given force constants (8 atoms): 2 s on 4 vCPUs (AMD EPYC).", "Together these used 6.0 vCPU-hours."]}}